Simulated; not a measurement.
{"property": "binding energies and charge levels of a defect pair", "host": "crystalline InGaZnO₄, with Ga and Zn ordered in rows", "formula": "InGaZnO4", "space_group": "P2/m", "defect": "Li on a site of Zn next to N on a site of O", "symbol": "Li_Zn–N_O", "method": "The defects' values and the gaps are calculated by DFT, and not measured. The main ones are the hybrid HSE06's, with PBE0's and r²SCAN's beside them where those were obtained. The program is the DFT code, a plane-wave PAW code, at 420 eV, with one mean-value k-point in each supercell. In every functional the cell is held at r²SCAN's lattice, and the host's sites and the distances between them are r²SCAN's. At each charge r²SCAN relaxed many starts in the small cell (sites, bonds made or broken, spins and random moves), and the best of those in the main cell. HSE06 then relaxed the best few at the charges that might be stable, with further starts where a carrier might settle on one atom. PBE0, whose gap is wider, relaxed HSE06's lowest states again. Charged cells have Kumagai and Oba's correction (Phys. Rev. B 89, 195205), by our own code, with the static permittivity. Band edges are the perfect crystal's in the same functional, a hybrid's from a coarse mesh plus r²SCAN's change to a fine one, and they aren't shifted to the measured gap. As a check of the size, r²SCAN's lowest structures were relaxed again in the large cell. There is no spin–orbit coupling, dispersion term or vibrational energy. Each run's spin is collinear and fixed. Open shells with no net spin were tried only on dangling bonds in a covalent crystal, or where some moments had turned over by themselves. Holes on separate anions were mostly tried only with parallel spins, so their net spin is undecided.", "known_error": "Against 60 measured levels of pairs, most of them in Si and none a deep one in an oxide, this method's HSE06 missed by 0.09 eV on average and by at most 0.42, so close levels or spins may be in the wrong order, and 14 of the 60 came out metastable or at or beyond a band's edge. Against 18 measured binding energies HSE06 missed by 0.21 eV on average and by at most 0.74, nearly always binding too strongly. Other functionals' values weren't checked against measurements. Levels in wide-gap oxides and nitrides are probably less sure, since they move with the share of exact exchange. The large cell moved about 95% of r²SCAN's levels and bindings by 0.09 eV or less, though it tends to move a layered host's further. Searching 61 defects again, with three times the random moves, found a lower state in HSE06 for 5 of them, by 0.2 to 0.5 eV, and at 7 of 183 stable charges.", "definitions": "The two parts are nearest neighbours of their kinds of site, except where an atom has left its site and joins them, and an interstitial lies beside its partner or on an atom beside it. A binding energy is the separate parts' energy less the pair's, so it's positive where they attract. At a fixed charge the parts share it in the cheapest way that their counted states allow, which may leave a hole (h⁺) or an electron (e⁻) to the crystal. At a given Fermi level each has its own stable charge, and electrons come and go at that level. A neutral defect is the lowest of its neutral state and its charged ones with their carriers given to the crystal, at the band's edge or self-trapped. Each charge has the lowest sites, shape and spin that were found for it, so a level may join states on unlike sites. Levels are thermodynamic. Stable charges, structures and unlabelled values are HSE06's. A level at or just beyond an edge is of a localised state, and may lie inside the real gap, above all where HSE06's is too narrow. Another functional's values are for the same charges, from its own valence band, and may lie outside its own gap. They're left out where no such state was obtained in it, or its lowest isn't counted. A state isn't counted if a carrier has over 30% of its weight spread on the far half of the atoms, so shallow, hydrogen-like levels are missing, and such a donor or acceptor shows as charged across the gap. Nor is one in which the host breaks down at an extreme charge, by joining its anions with more holes than the parts bring or by further atoms leaving their sites, though most that have a milder charge's shape do count, as do most pairs with v_O at +2. Such states weren't searched in full. A state's energy is its cell's less the perfect cell's, with its electrons exchanged at the valence band's top and no reservoir for its atoms. Its nearest atoms are in Å from its middle. An atom's moment is the spin in its share of the cell, which can be a neighbour's dangling bond's. A small v is a vacancy.", "notes_with_values_in_HSE06_unless_they_name_another_method": ["Some of these results are doubtful; see the notes after them."], "band_gap_eV": {"HSE06": 2.98, "PBE0": 3.68, "r2SCAN": 1.78}, "binding_energies": {"at_fixed_charge": [{"reaction": "Li_Zn(+1) + N_O(+5) → Li_Zn–N_O(+6)", "binding_eV": {"HSE06": 1.23, "PBE0": 1.23}}, {"reaction": "Li_Zn(0) + N_O(+4) → Li_Zn–N_O(+4)", "binding_eV": {"HSE06": 1.0, "PBE0": 1.0, "r2SCAN": 0.66}}, {"reaction": "Li_Zn(-1) + N_O(+4) → Li_Zn–N_O(+3)", "binding_eV": {"HSE06": 0.93, "PBE0": 0.94, "r2SCAN": 1.03, "r2SCAN_in_the_large_cell": 1.34}}, {"reaction": "Li_Zn(-1) + N_O(0) → Li_Zn–N_O(-1)", "binding_eV": {"HSE06": 0.04, "PBE0": 0.05, "r2SCAN": 0.01, "r2SCAN_in_the_large_cell": 0.02}}, {"reaction": "Li_Zn(-1) + N_O(-1) → Li_Zn–N_O(-2)", "binding_eV": {"HSE06": -0.7, "PBE0": -0.7, "r2SCAN": -0.7, "r2SCAN_in_the_large_cell": -0.69}}], "by_fermi_level_in_HSE06": [{"fermi_level": "the valence band's top", "reaction": "Li_Zn(+1) + N_O(+5) → Li_Zn–N_O(+6)", "binding_eV": {"HSE06": 1.23}}, {"fermi_level": "mid-gap", "reaction": "Li_Zn(-1) + N_O(0) → Li_Zn–N_O(-1)", "binding_eV": {"HSE06": 0.04}}, {"fermi_level": "the conduction band's bottom", "reaction": "Li_Zn(-1) + N_O(-1) → Li_Zn–N_O(-2)", "binding_eV": {"HSE06": -0.7}}], "between_neutral_defects_in_HSE06": {"binding_eV": {"HSE06": 0.43}, "with_their_carriers_in_the_crystal": []}, "further_apart_in_r2SCAN": {"charge": -2, "about": "Some pairings beyond nearest neighbours, on the nearest pair's kinds of site, each relaxed once at its spin, with no search. A negative energy means that it's bound more strongly.", "pairings": [{"sites_apart_Å": 3.79, "energy_above_the_nearest_pair_eV": {"r2SCAN": -0.4}}, {"sites_apart_Å": 3.85, "energy_above_the_nearest_pair_eV": {"r2SCAN": -0.41}}, {"sites_apart_Å": 4.04, "energy_above_the_nearest_pair_eV": {"r2SCAN": -0.33}}, {"sites_apart_Å": 5.02, "energy_above_the_nearest_pair_eV": {"r2SCAN": -0.44}}, {"sites_apart_Å": 5.02, "energy_above_the_nearest_pair_eV": {"r2SCAN": -0.43}}]}}, "stable_charges_in_HSE06": [6, 4, 3, -1, -2], "charge_transition_levels": [{"transition": "(+6/+4)", "above_valence_band_eV": {"HSE06": 0.3, "PBE0": 0.68, "r2SCAN": -0.76}, "below_conduction_band_in_HSE06_eV": 2.68}, {"transition": "(+4/+3)", "above_valence_band_eV": {"HSE06": 0.66, "PBE0": 1.04, "r2SCAN": -0.28}, "below_conduction_band_in_HSE06_eV": 2.32}, {"transition": "(+3/-1)", "above_valence_band_eV": {"HSE06": 1.27, "PBE0": 1.65, "r2SCAN": 0.24, "r2SCAN_in_the_large_cell": 0.26}, "below_conduction_band_in_HSE06_eV": 1.71}, {"transition": "(-1/-2)", "above_valence_band_eV": {"HSE06": 2.87, "PBE0": 3.26, "r2SCAN": 1.99, "r2SCAN_in_the_large_cell": 1.99}, "below_conduction_band_in_HSE06_eV": 0.12}], "levels_of_metastable_charges_between": [{"transition": "(+3/+2)", "above_valence_band_eV": {"HSE06": 1.58, "r2SCAN": 0.43}, "below_conduction_band_in_HSE06_eV": 1.4}, {"transition": "(+2/+1)", "above_valence_band_eV": {"HSE06": 0.95, "r2SCAN": 0.12}, "below_conduction_band_in_HSE06_eV": 2.03}, {"transition": "(+1/0)", "above_valence_band_eV": {"HSE06": 1.57, "r2SCAN": 0.15}, "below_conduction_band_in_HSE06_eV": 1.42}, {"transition": "(0/-1)", "above_valence_band_eV": {"HSE06": 0.98, "r2SCAN": 0.27}, "below_conduction_band_in_HSE06_eV": 2.01}], "parts_alone": {"Li_Zn": {"stable_charges_in_HSE06": [1, 0, -1], "charge_transition_levels": [{"transition": "(+1/0)", "above_valence_band_eV": {"HSE06": 0.19, "PBE0": 0.57}, "below_conduction_band_in_HSE06_eV": 2.79}, {"transition": "(0/-1)", "above_valence_band_eV": {"HSE06": 0.6, "PBE0": 0.98, "r2SCAN": 0.1}, "below_conduction_band_in_HSE06_eV": 2.39}]}, "N_O": {"stable_charges_in_HSE06": [5, 4, 0, -1], "charge_transition_levels": [{"transition": "(+5/+4)", "above_valence_band_eV": {"HSE06": 0.19, "PBE0": 0.57, "r2SCAN": -0.74, "r2SCAN_in_the_large_cell": -0.77}, "below_conduction_band_in_HSE06_eV": 2.79}, {"transition": "(+4/0)", "above_valence_band_eV": {"HSE06": 1.05, "PBE0": 1.43, "r2SCAN": -0.01, "r2SCAN_in_the_large_cell": -0.07}, "below_conduction_band_in_HSE06_eV": 1.94}, {"transition": "(0/-1)", "above_valence_band_eV": {"HSE06": 2.12, "PBE0": 2.51, "r2SCAN": 1.29, "r2SCAN_in_the_large_cell": 1.28}, "below_conduction_band_in_HSE06_eV": 0.86}], "levels_of_metastable_charges_between": [{"transition": "(+4/+3)", "above_valence_band_eV": {"HSE06": 1.47, "PBE0": 1.85, "r2SCAN": 0.23, "r2SCAN_in_the_large_cell": 0.19}, "below_conduction_band_in_HSE06_eV": 1.51}, {"transition": "(+3/+2)", "above_valence_band_eV": {"HSE06": 1.02, "PBE0": 1.41, "r2SCAN": 0.13, "r2SCAN_in_the_large_cell": -0.02}, "below_conduction_band_in_HSE06_eV": 1.96}, {"transition": "(+2/+1)", "above_valence_band_eV": {"HSE06": 1.25}, "below_conduction_band_in_HSE06_eV": 1.73}, {"transition": "(+1/0)", "above_valence_band_eV": {"HSE06": 0.44}, "below_conduction_band_in_HSE06_eV": 2.54}]}}, "states": [{"method": "HSE06", "charge": 6, "stable_for_fermi_levels_eV": [0.0, 0.3], "net_spin_μB": 0, "structure": "One O lies between the sites, with 1 N at 1.22 Å, 3 O at 2.12 to 2.68 Å, 1 Li at 2.30 Å and 1 Ga at 2.34 Å. One Li lies between the sites, with 6 O at 2.01 to 2.53 Å, 1 Ga at 2.40 Å, 1 N at 2.44 Å and 1 Zn at 2.58 Å. One N lies between the sites, with 3 O at 1.22 to 1.27 Å. A 4-fold site of O is empty, 3.52 Å from the O, 4.97 Å from the Li and 2.77 Å from the N. A 5-fold site of Zn is empty, 1.25 Å from the O, 1.97 Å from the Li and 1.06 Å from the N. A 4-fold site of O is empty, 1.01 Å from the O, 2.50 Å from the Li and 2.22 Å from the N. Of the host's other atoms, these have drawn together: In–O from 3.38 to 2.27 Å and In–O from 3.38 to 2.39 Å. Of the host's other atoms, these have drawn apart: In–O from 2.17 to 2.90 Å.", "energy_eV": {"HSE06": 3295.023}, "of_which_Kumagai_Oba_correction_eV": 3.805, "nearest_atoms": ["O -0.03 0.50 0.46", "Li -2.07 0.01 -0.50", "N 0.29 -0.52 -0.12", "O -0.37 -0.91 -1.08", "O 1.29 -1.21 0.22", "O -3.78 -0.68 -1.33", "O -2.31 -1.58 0.77", "O -2.06 1.97 -1.36", "Ga 1.39 2.36 0.54", "Zn -2.37 2.34 0.55", "Ga -0.43 1.21 3.22", "O -0.34 -0.61 2.87", "O 1.08 2.10 2.51", "Ga 2.96 -0.49 1.04", "Ga -3.99 -0.76 0.71", "O -1.95 2.15 2.64", "In 4.61 -1.67 -2.55", "In 2.82 1.46 -2.58", "O 1.22 0.21 -3.07", "O -3.91 1.16 0.79", "O 4.27 -1.58 0.54", "O 2.88 1.24 0.57", "In 1.10 -1.84 -3.02", "In -2.39 -1.78 -2.62", "O 1.15 2.30 -1.33", "O 4.38 0.28 -3.47"]}, {"method": "HSE06", "charge": 4, "stable_for_fermi_levels_eV": [0.3, 0.66], "net_spin_μB": 0, "structure": "One Li lies between the sites, with 2 O at 1.78 to 1.82 Å, 1 N at 1.95 Å and 2 Ga at 2.55 to 2.57 Å. One N lies 0.73 Å from a 5-fold site of Zn, with 2 O at 1.24 Å and 1 Li at 1.95 Å. A 4-fold site of O is empty, 1.59 Å from the Li and 2.17 Å from the N. Those two atoms are 1.95 Å apart.", "energy_eV": {"HSE06": 3295.63}, "of_which_Kumagai_Oba_correction_eV": 1.836, "nearest_atoms": ["Li 0.72 -0.26 0.54", "N -0.67 -0.82 -0.70", "O -1.51 -1.60 -0.22", "O -0.44 -0.93 -1.91", "O 1.65 -1.74 0.20", "O -0.02 -0.75 2.13", "O 1.29 1.76 1.63", "Zn -1.96 2.13 -0.24", "Ga 1.84 2.19 -0.20", "Ga -0.16 1.06 2.57", "O -1.64 1.97 1.89", "Ga 1.62 -1.81 2.36", "Ga 3.25 -0.90 -0.17", "O 1.48 1.98 -2.00", "O 3.25 1.01 0.04", "O 3.20 -0.85 2.05", "O -1.72 1.94 -2.15"], "next_state_found": {"method": "HSE06", "higher_by_eV": {"HSE06": 0.39}, "net_spin_μB": 0, "structure": "One O lies between the sites, with 1 N at 1.22 Å, 2 O at 2.09 to 2.61 Å and 1 Zn at 2.11 Å. One Li lies on a 5-fold site of Zn, with 4 O at 1.84 to 2.11 Å. One N lies between the sites, with 2 O at 1.22 to 1.23 Å and 1 Ga at 2.04 Å. A 4-fold site of O is empty, 1.52 Å from the O, 2.54 Å from the Li and 1.51 Å from the N. A 4-fold site of O is empty, 1.53 Å from the O, 5.14 Å from the Li and 2.57 Å from the N. The two empty sites are 2.97 Å apart. Of the host's other atoms, these have drawn together: Ga–O from 2.15 to 1.81 Å, In–O from 3.27 to 2.28 Å and Zn–O from 2.34 to 1.92 Å. Of the host's other atoms, these have drawn apart: Ga–O from 1.94 to 2.62 Å."}}, {"method": "HSE06", "charge": 3, "stable_for_fermi_levels_eV": [0.66, 1.27], "net_spin_μB": 1, "structure": "One Li lies 0.93 Å from a 5-fold site of Zn, with 2 O at 1.74 to 1.80 Å, 1 N at 1.86 Å and 1 Ga at 2.59 Å. One N lies between the sites, with 2 O at 1.31 to 1.37 Å and 1 Li at 1.86 Å. A 4-fold site of O is empty, 1.74 Å from the Li and 2.21 Å from the N. Those two atoms are 1.86 Å apart. Its largest moments, in μB, are 0.61 on N, 0.20 on O and 0.10 on O.", "energy_eV": {"HSE06": 3296.291}, "of_which_Kumagai_Oba_correction_eV": 0.999, "nearest_atoms": ["Li 0.66 -0.49 0.47", "N -0.78 -0.66 -0.69", "O -0.32 -0.90 -1.89", "O -1.59 -1.64 -0.19", "O 1.87 -1.72 0.29", "O 0.16 -0.69 2.18", "Zn -1.78 2.13 -0.18", "Ga 2.00 2.23 -0.10", "O 1.51 1.92 1.77", "Ga 0.05 1.12 2.62", "O -1.45 2.02 1.96", "Ga 1.82 -1.74 2.42", "Ga -3.39 -0.77 -0.17", "O 1.63 2.01 -1.90", "Ga 3.44 -0.82 -0.08", "O -3.32 -0.83 -2.09", "O -1.59 2.02 -2.10"], "next_state_found": {"method": "HSE06", "higher_by_eV": {"HSE06": 0.11}, "net_spin_μB": 1, "structure": "One Li lies 0.53 Å from a 5-fold site of Zn, with 4 O at 1.86 to 2.38 Å and 1 N at 2.08 Å. One N lies between the sites, with 2 O at 1.33 to 1.36 Å and 1 Li at 2.08 Å. A 4-fold site of O is empty, 2.28 Å from the Li and 2.38 Å from the N. Those two atoms are 2.08 Å apart. Of the host's other atoms, these have drawn apart: O–In from 2.23 to 3.28 Å. Its largest moments, in μB, are 0.64 on N, 0.16 on O and 0.11 on O."}}, {"method": "HSE06", "charge": 2, "stable_for_fermi_levels_eV": null, "net_spin_μB": 2, "structure": "One N lies 0.92 Å from a 4-fold site of O, with 1 O at 1.23 Å, 1 Ga at 1.99 Å and 1 Li at 2.38 Å. One Li lies 0.58 Å from a 5-fold site of Zn, with 4 O at 1.80 to 1.96 Å and 1 N at 2.38 Å. Those two atoms are 2.38 Å apart. Of the host's other atoms, these have drawn apart: Ga–O from 1.87 to 2.86 Å. Its largest moments, in μB, are 1.09 on N and 0.64 on O.", "energy_eV": {"HSE06": 3297.872}, "of_which_Kumagai_Oba_correction_eV": 0.414}, {"method": "HSE06", "charge": 1, "stable_for_fermi_levels_eV": null, "net_spin_μB": 1, "structure": "One Li lies on a 5-fold site of Zn, with 4 O at 1.85 to 2.05 Å. One N lies 0.67 Å from a 4-fold site of O, with 1 O at 1.34 Å and 2 Ga at 1.90 to 2.10 Å. Those two atoms are 3.11 Å apart. Of the host's other atoms, these have drawn apart: O–In from 2.23 to 3.07 Å. Its largest moments, in μB, are 0.51 on N and 0.36 on O.", "energy_eV": {"HSE06": 3298.825}, "of_which_Kumagai_Oba_correction_eV": 0.032}, {"method": "HSE06", "charge": 0, "stable_for_fermi_levels_eV": null, "net_spin_μB": 0, "structure": "One Li lies on a 5-fold site of Zn, with 4 O at 1.86 to 2.03 Å. One N lies 0.51 Å from a 4-fold site of O, with 1 O at 1.54 Å, 2 Ga at 1.87 to 1.97 Å and 1 Zn at 2.03 Å. Those two atoms are 2.99 Å apart. Of the host's other atoms, these have drawn apart: O–In from 2.23 to 2.94 Å.", "energy_eV": {"HSE06": 3300.391}, "of_which_Kumagai_Oba_correction_eV": 0}, {"method": "HSE06", "charge": -1, "stable_for_fermi_levels_eV": [1.27, 2.87], "net_spin_μB": 1, "structure": "One Li lies on a 5-fold site of Zn, with 4 O at 1.89 to 2.03 Å. One N lies on a 4-fold site of O, with 2 Ga at 1.91 Å and 1 Zn at 1.96 Å. Those two atoms are 2.57 Å apart. Its largest moments, in μB, are 0.88 on N.", "energy_eV": {"HSE06": 3301.368}, "of_which_Kumagai_Oba_correction_eV": 0.217, "nearest_atoms": ["Li -0.03 -0.02 -1.29", "N 0.03 0.02 1.29", "O -0.06 -0.04 -3.18", "Ga 0.01 1.92 1.33", "Ga 1.67 -0.95 1.33", "Zn -1.66 -0.96 1.38", "O 0.04 1.90 -0.76", "O 1.67 -0.92 -0.76", "O -1.76 -1.01 -0.92", "O 1.66 -0.96 3.33", "O 0.00 1.92 3.33", "O -1.65 -0.95 3.43"], "next_state_found": {"method": "HSE06", "higher_by_eV": {"HSE06": 0.32}, "net_spin_μB": 1, "structure": "One Li lies on a 5-fold site of Zn, with 4 O at 1.96 to 2.45 Å and 1 N at 2.06 Å. One N lies on a 4-fold site of O, with 2 Ga at 1.90 Å, 1 Li at 2.06 Å and 1 Zn at 2.34 Å. Those two atoms are 2.06 Å apart. Its largest moments, in μB, are 0.82 on N."}}, {"method": "HSE06", "charge": -2, "stable_for_fermi_levels_eV": [2.87, 2.98], "net_spin_μB": 0, "structure": "One Li lies on a 5-fold site of Zn, with 4 O at 1.93 to 2.03 Å. One N lies 0.43 Å from a 4-fold site of O, with 2 Ga at 1.87 Å, 1 Zn at 1.94 Å and 1 In at 2.34 Å. Those two atoms are 2.84 Å apart.", "energy_eV": {"HSE06": 3304.234}, "of_which_Kumagai_Oba_correction_eV": 0.707, "nearest_atoms": ["Li -0.04 -0.02 -1.42", "N 0.04 0.02 1.42", "Ga 0.00 1.87 1.12", "Ga 1.62 -0.93 1.12", "O -0.07 -0.04 -3.35", "Zn -1.63 -0.93 1.16", "O 0.03 1.89 -0.94", "O 1.65 -0.92 -0.95", "O -1.78 -1.02 -1.09", "In 0.02 0.01 3.76", "O 1.82 -1.07 3.14", "O -0.02 2.11 3.15", "O -1.78 -1.02 3.24"], "next_state_found": {"method": "HSE06", "higher_by_eV": {"HSE06": 0.24}, "net_spin_μB": 0, "structure": "One Li lies on a 5-fold site of Zn, with 3 O at 1.95 to 2.01 Å and 1 N at 1.99 Å. One N lies on a 4-fold site of O, with 2 Ga at 1.84 Å, 1 Li at 1.99 Å and 1 Zn at 2.03 Å. Those two atoms are 1.99 Å apart."}}], "search": {"charges_tried": [-4, -3, -2, -1, 0, 1, 2, 3, 4, 5, 6, 7, 8], "r2SCAN_relaxations_in_the_small_cell": 835, "r2SCAN_relaxations_in_the_main_cell": 69, "HSE06_relaxations": 41}, "host_crystal": {"lattice": "relaxed in r²SCAN", "primitive_cell_Å": ["6.6339 0.0247 0.0277", "-1.6478 2.8541 0.0000", "1.6985 0.9806 8.6079"], "atoms_Å": ["Ga 1.6543 2.8578 0.0470", "In 1.6927 2.8800 5.5759", "Ga 0.0327 1.9216 2.4968", "O 1.6350 2.8467 2.2002", "O 0.0520 1.9327 0.3436", "O 6.6606 1.9428 4.4664", "O 5.0066 0.9878 6.7130", "Zn 1.6929 0.9774 8.5639", "In 5.0097 2.8923 5.5897", "Zn 3.3403 1.9285 2.5878", "O 5.0529 2.9173 2.3209", "O 3.2680 1.8868 0.2505", "O 3.3670 1.9440 4.5695", "O 1.6662 0.9620 6.5822"], "static_permittivity_in_r2SCAN_xx_yy_zz": [9.2, 9.1, 17.2], "supercells": {"small": {"atoms": 84, "nearest_image_Å": 9.9}, "main": {"atoms": 168, "nearest_image_Å": 13.2, "matrix": [[-2, -3, 1], [0, 3, -1], [-1, -3, -1]], "k_point": [0.147, 0.187, -0.292]}, "large": {"atoms": 336, "nearest_image_Å": 17.3}}}, "notes_on_the_results": {"notes_with_values_in_HSE06_unless_they_name_another_method": ["Li_Zn–N_O(+6) has more of the host's atoms off their sites than at -2, so its further carriers may be held by the rearranged host as much as by the defect.", "Li_Zn–N_O(+6) moves, in r²SCAN, by +0.42 eV in the large cell, so its energy isn't converged with the size.", "Li_Zn–N_O(+6) has a charge correction of 3.8 eV, so its energy is less sure.", "Li_Zn–N_O(+6) fits a point charge poorly, so its correction may be off by 0.5 eV, by a rough estimate.", "Li_Zn–N_O(+4) has rearranged so that the N lies 0.73 Å from a site of Zn, so its binding and levels aren't those of a plain pair on nearest sites.", "Li_Zn–N_O(+4) fits a point charge poorly, so its correction may be off by 0.2 eV, by a rough estimate.", "N_O(+5) moves, in r²SCAN, by +0.27 eV in the large cell, so its energy isn't converged with the size.", "N_O(+5) has a charge correction of 3.1 eV, so its energy is less sure.", "N_O(+5) fits a point charge poorly, so its correction may be off by 0.3 eV, by a rough estimate.", "N_O(+4) moves, in r²SCAN, by +0.24 eV in the large cell, so its energy isn't converged with the size.", "N_O(+4) fits a point charge poorly, so its correction may be off by 0.2 eV, by a rough estimate."]}, "run_times": ["search of many r²SCAN relaxations, four at a time, in the small cell, 15 runs (84 atoms): 684 to 4,276 s each on 16 vCPUs (AMD EPYC).", "r²SCAN relaxation, in the main cell, 75 runs: 81 to 551 s each on 8 vCPUs (AMD EPYC, Intel Xeon).", "HSE06 band edges, in the primitive cell (14 atoms): 20 s on 32 vCPUs (AMD EPYC).", "r²SCAN band edges, in the primitive cell, 2 runs (14 atoms): 8 to 75 s each on 32 vCPUs (AMD EPYC).", "HSE06 relaxation, in the main cell, 42 runs: 7 to 29 s each on one H100.", "r²SCAN relaxation, in the large cell: 64 s on 32 vCPUs (AMD EPYC).", "r²SCAN relaxation, in the large cell, 6 runs: 8 to 14 s each on one H100.", "PBE0 relaxation, in the main cell, 7 runs: 7 to 10 s each on one H100.", "PBE0 band edges, in the primitive cell (14 atoms): 19 s on 32 vCPUs (AMD EPYC)."]}